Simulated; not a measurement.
{"material": "amorphous Si₆₄B₃₆ at 1.977 g/cm³", "family": "covalent amorphous films", "design": {"base": "Si", "second": "B", "second_percent": 36, "third": null, "third_percent": 0, "fourth": null, "fourth_percent": 0, "packing": 84}, "nominal_atomic_percent": {"B": 36.0, "Si": 64.0}, "method": "One cell of this glass, which learned potentials quenched from the melt and DFT then relaxed. One cell's values scatter about the glass's. Springs hindered gas molecules from forming while it was hot, and where there is Si they also hinder any O from bonding to C or H. The density is an input. So fast a quench leaves far more dangling bonds than a real film has, and the composition may really crystallise or unmix. VASP then calculated the cells in r²SCAN+rVV10 at one k-point, without spin. A cell counts as relaxed if no force is over 0.15 eV/Å. A learned potential proposes how the ions follow a strain or a field, and directions in which it slides are pinned. That can leave one cell's modulus a fifth too high. The moduli are Voigt's averages, an upper bound. Neighbours are counted within 0.4 Å of the sum of their covalent radii but not across four-membered rings, and their means are over the atoms other than hydrogen. The mean bond length averages each kind of bond's median, and leaves out bonds to hydrogen. The formation energy is from the elements' crystals and molecules, whose runs had their own cutoff and k-meshes, with no correction. The electrons' responses are plain r²SCAN's. The spectrum is of independent electrons on a finer mesh, with the empty bands raised by HSE06's shift. The index is at 633 nm, from ε∞ in a finite field, with that spectrum's dispersion. A defect's absorption can pull a cell's index below √ε∞.", "check_against_measurements": {"summary": "Against measurements on deposited films, at their measured densities, this method's mean error, and its root-mean-square error in a change, were: Young's modulus 15% high and 31% (9 cases, and 4 with no value); index 31% high and 76% (10 cases, and 7 with no value); dielectric constant κ 4% low and 23% (13 cases, and 1 with no value). Over amorphous materials of all sorts, they were 1% high and 2% for 50 bond lengths, and 1% high and 13% for 53 coordination numbers. The index did no better than predicting no change. No formation energy or thermal conductivity was compared.", "properties": {"Young's modulus": {"bar": "missed, with an error in a change of 31%, against a bar of 22% and 143% for predicting no change", "least_change_taken_as_resolved": "37%"}, "dielectric constant κ": {"bar": "missed, with an error in a change of 23%, against a bar of 15% and 40% for predicting no change", "least_change_taken_as_resolved": "27%"}, "mean bond length": {"bar": "missed, with an error in a change of 2.7% among films, against a bar of 2% and 22% for predicting no change", "least_change_taken_as_resolved": "4%"}, "mean coordination number": {"bar": "missed, with an error in a change of 13% (15% among films), against a bar of 10% and 69% for predicting no change", "least_change_taken_as_resolved": "17%"}}, "failed": {"refractive index": "an error in a change of 76%, against a bar of 3.5% and 18% for predicting no change"}}, "doubts": ["Its gap in r²SCAN is under 0.25 eV on the spectrum's finer mesh, and defect levels often inflate such a cell's ε∞, which here is 16.3."], "atoms_in_the_cell": {"B": 36, "Si": 64}, "density_g_per_cm3": 1.977, "youngs_modulus_gpa": 98.114, "mean_coordination": 4.42, "mean_bond_length_angstrom": 2.127, "formation_energy_ev_per_atom": 0.42, "pressure_gpa": -3.965, "bulk_modulus_gpa": 55.867, "shear_modulus_gpa": 40.634, "electronic_dielectric_constant": 16.314, "hse06_gap_between_levels_at_gamma_ev": 0.629, "failures": [], "structure_from_the_learned_potential": {"cubic_cell_side_angstrom": 12.246, "positions_angstrom": {"B": [[11.736, 9.023, 2.658], [4.758, 7.906, 2.244], [1.854, 0.243, 11.479], [11.707, 9.247, 4.478], [11.917, 0.434, 9.431], [11.349, 11.251, 12.135], [0.38, 11.036, 9.36], [0.864, 8.531, 3.596], [1.139, 9.799, 4.854], [8.358, 11.279, 5.531], [6.511, 11.856, 2.058], [8.486, 11.824, 7.337], [2.172, 11.034, 8.906], [3.931, 9.351, 1.754], [10.618, 8.293, 5.509], [4.403, 8.967, 3.525], [1.59, 11.413, 3.94], [5.081, 1.91, 1.732], [2.29, 0.916, 0.715], [6.54, 1.132, 1.143], [12.246, 11.096, 4.746], [3.089, 11.973, 10.195], [11.07, 10.605, 3.497], [2.55, 1.373, 10.311], [8.292, 10.205, 6.903], [2.675, 0.479, 8.683], [0.972, 12.186, 8.142], [7.053, 10.643, 8.112], [3.769, 0.829, 1.388], [0.652, 1.325, 10.806], [5.104, 1.086, 0.155], [7.664, 9.738, 5.311], [0.16, 11.892, 10.968], [0.051, 11.892, 3.202], [6.065, 1.064, 2.832], [4.032, 7.191, 3.789]], "Si": [[7.029, 11.578, 9.99], [9.252, 11.472, 3.688], [4.566, 3.857, 1.502], [9.514, 11.92, 0.28], [4.692, 11.263, 1.583], [5.779, 2.084, 8.769], [8.395, 1.772, 0.844], [7.379, 3.987, 5.713], [3.07, 4.094, 6.438], [8.196, 10.004, 11.407], [5.514, 4.117, 11.638], [8.55, 6.917, 7.969], [11.825, 4.415, 6.579], [4.424, 2.21, 10.742], [1.829, 10.511, 10.896], [7.802, 3.27, 11.256], [2.473, 2.778, 1.597], [7.747, 5.298, 9.714], [10.474, 8.334, 1.295], [7.278, 8.963, 9.314], [3.966, 9.537, 11.97], [7.646, 0.834, 5.969], [0.323, 7.598, 8.04], [11.444, 9.4, 9.12], [1.237, 2.814, 3.577], [6.31, 6.321, 11.398], [5.242, 8.136, 10.424], [9.459, 1.585, 3.0], [3.935, 2.003, 5.706], [10.942, 2.135, 6.607], [5.318, 7.121, 5.459], [9.935, 0.842, 8.423], [2.493, 9.764, 3.202], [6.513, 7.112, 1.452], [12.114, 10.71, 1.645], [7.925, 1.515, 9.645], [10.796, 6.658, 6.788], [11.771, 1.509, 2.58], [1.8, 8.579, 6.301], [7.998, 10.584, 1.656], [8.381, 8.283, 2.303], [4.596, 5.748, 7.244], [3.711, 7.353, 8.831], [5.654, 9.514, 5.125], [0.531, 2.036, 0.465], [9.115, 2.461, 5.211], [1.71, 6.182, 9.267], [8.764, 8.152, 4.656], [7.564, 6.396, 5.706], [1.339, 4.778, 4.937], [1.362, 4.137, 8.09], [6.05, 2.019, 4.687], [0.293, 0.286, 6.221], [1.157, 1.926, 8.916], [9.913, 9.125, 7.296], [3.241, 9.546, 7.896], [5.195, 10.707, 7.16], [2.035, 7.051, 4.389], [5.045, 5.842, 2.737], [4.338, 0.673, 7.539], [2.065, 0.973, 4.784], [10.53, 9.497, 11.42], [4.896, 11.695, 11.118], [6.367, 4.249, 7.95]]}}, "structure_relaxed_by_dft": {"cubic_cell_side_angstrom": 12.246, "positions_angstrom": {"B": [[11.721, 8.999, 2.691], [4.835, 7.972, 2.252], [1.931, 0.324, 11.542], [11.707, 9.266, 4.494], [11.936, 0.4, 9.467], [11.422, 11.184, 12.181], [0.419, 10.994, 9.374], [0.863, 8.525, 3.65], [1.154, 9.803, 4.874], [8.316, 11.231, 5.482], [6.399, 11.891, 1.897], [8.487, 11.761, 7.321], [2.223, 11.049, 8.893], [3.901, 9.461, 1.781], [10.655, 8.201, 5.408], [4.391, 8.944, 3.548], [1.615, 11.426, 3.938], [5.123, 1.929, 1.618], [2.303, 1.057, 0.829], [6.615, 1.208, 1.316], [0.018, 11.125, 4.775], [3.162, 12.058, 10.198], [11.07, 10.627, 3.536], [2.558, 1.43, 10.289], [8.414, 10.137, 6.813], [2.692, 0.509, 8.678], [0.99, 12.187, 8.152], [7.126, 10.619, 8.063], [3.803, 0.83, 1.491], [0.666, 1.319, 10.818], [5.315, 0.436, 0.536], [7.766, 9.668, 5.205], [0.224, 11.862, 11.009], [0.037, 11.906, 3.222], [5.862, 1.059, 2.906], [3.998, 7.158, 3.712]], "Si": [[7.0, 11.477, 9.926], [9.228, 11.486, 3.564], [4.449, 3.835, 1.493], [9.632, 12.083, 0.28], [4.541, 11.36, 2.037], [5.819, 2.07, 8.638], [8.461, 1.873, 0.932], [7.344, 3.966, 5.68], [3.013, 4.113, 6.491], [8.387, 10.399, 11.534], [5.449, 4.108, 11.667], [8.232, 7.043, 7.957], [11.823, 4.348, 6.698], [4.286, 2.578, 10.333], [1.949, 10.583, 10.9], [7.738, 3.22, 11.257], [2.228, 3.079, 1.558], [7.692, 5.305, 9.647], [10.508, 8.335, 1.27], [6.757, 8.781, 8.768], [4.032, 9.577, 11.952], [7.651, 0.825, 5.998], [0.536, 7.554, 8.083], [11.479, 9.315, 9.098], [1.183, 2.838, 3.615], [6.267, 6.293, 11.336], [5.116, 8.056, 10.402], [9.498, 1.643, 3.051], [3.9, 2.018, 5.734], [10.905, 2.08, 6.68], [5.323, 7.11, 5.413], [9.931, 0.781, 8.49], [2.451, 9.769, 3.154], [6.54, 7.09, 1.409], [12.166, 10.678, 1.701], [7.871, 1.438, 9.694], [11.315, 6.666, 6.476], [11.785, 1.529, 2.585], [1.882, 8.586, 6.282], [7.923, 10.606, 1.709], [8.363, 8.318, 2.251], [4.529, 5.791, 7.209], [3.563, 7.284, 8.841], [5.715, 9.527, 5.048], [0.497, 2.122, 0.435], [9.116, 2.454, 5.264], [1.61, 6.158, 9.678], [8.801, 8.044, 4.585], [7.547, 6.358, 5.63], [1.279, 4.77, 4.977], [1.375, 4.221, 8.221], [6.0, 1.975, 4.723], [0.287, 0.307, 6.241], [1.13, 1.939, 8.914], [9.878, 8.829, 7.312], [3.285, 9.513, 7.898], [5.229, 10.679, 7.109], [2.036, 6.997, 4.38], [5.104, 5.81, 2.712], [4.344, 0.65, 7.515], [2.061, 0.997, 4.778], [10.578, 9.462, 11.381], [4.95, 11.663, 11.069], [6.296, 4.287, 7.906]]}}, "run_times": ["melt and quenches on learned NEPs in LAMMPS, and an anneal on PET-MAD-S 1.6, 6 runs (100 atoms): 2,320 to 4,535 s each on 4 vCPUs (AMD EPYC, Intel Xeon).", "r²SCAN+rVV10 relaxation in VASP, 3 runs (100 atoms): 434 to 880 s each on 16 vCPUs (AMD EPYC, Intel Xeon).", "r²SCAN response to a field in VASP, with no result: 50 s on 16 vCPUs (Intel Xeon).", "r²SCAN+rVV10 elastic constants in VASP, 3 runs (100 atoms): 456 to 1,138 s each on 16 vCPUs (AMD EPYC, Intel Xeon).", "HSE06 levels in VASP, 2 runs (100 atoms): 66 to 81 s each on 16 vCPUs (AMD EPYC, Intel Xeon).", "r²SCAN optical spectrum in VASP, 2 runs (100 atoms): 432 to 670 s each on 16 vCPUs (AMD EPYC).", "r²SCAN response to a field in VASP (100 atoms): 2,144 s on 16 vCPUs (AMD EPYC).", "r²SCAN+rVV10 force constants in VASP (100 atoms): 653 s on 16 vCPUs (AMD EPYC)."]}